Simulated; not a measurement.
{"formula": "YSc3O6", "space_group": "P2_1/m", "property": "Seebeck coefficient against doping and temperature", "of": {"carriers": "holes"}, "method": {"name": "Boltzmann equation at a constant relaxation time, on HSE06's bands with spin–orbit coupling, as our own script fitted them to its levels and r²SCAN's", "program": "The DFT code and BoltzTraP2 26.3.1", "known_error": "In our only tests with gaps over 1 eV in r²SCAN, on three oxides and TiCoSb, whose gaps reach 2.2 eV, it fell short of all 14 measured coefficients, typically by a third. Our checks add no k-points between the lines that a note describes, so a value can occasionally be off by several times what they show, above all where many bands cross near an edge, as in a supercell."}, "notes": ["Each mass is that of one parabolic band with as many holes and the same conductivity or Seebeck coefficient.", "The values without an axis are for grains of all orientations side by side. In so low a symmetry the axes are the conductivity's principal ones, which are found anew at each doping and temperature.", "While one sign of carrier conducts, the coefficient depends on how the relaxation time changes with energy, and not on its length. The second set of values has scattering in proportion to the density of states, which in doped crystals missed measurements by more, nearly always falling short, and sometimes had the wrong sign.", "The highest power factor is sought among the dopings of 10¹⁷ to 10²¹ per cm³ that give the coefficient the carriers' own sign, and leave the Fermi level within 0.5 eV of the gap.", "Doping only moves the Fermi level in the static crystal's bands, which is crude at 10²¹ per cm³. Phonon drag and polarons are left out, and whether the crystal can be so doped or so heated isn't calculated.", "The remaining notes are on the crystal's structure and ground state.", "The gap in r²SCAN is typically 20 to 30% too narrow, by our tests."], "values": {"net_doping_per_cm3": [1e+18, 1e+19, 1e+20, 1e+21], "seebeck_coefficient_microvolt_per_K": {"300 K": [560, 363, 176, 41], "600 K": [642, 444, 249, 74], "900 K": [687, 489, 292, 108]}, "seebeck_coefficient_with_scattering_by_density_of_states_microvolt_per_K": {"300 K": [511, 314, 131, 7], "600 K": [592, 394, 200, 32], "900 K": [638, 440, 243, 60]}, "seebeck_coefficient_by_axis_microvolt_per_K": {"best conducting": {"300 K": [555, 358, 170, 26], "600 K": [629, 431, 235, 49], "900 K": [666, 468, 270, 76]}, "second": {"300 K": [570, 373, 187, 65], "600 K": [670, 472, 278, 114], "900 K": [728, 530, 334, 155]}, "third": {"300 K": [574, 376, 190, 54], "600 K": [659, 461, 266, 80], "900 K": [698, 499, 302, 108]}}, "conductivity_over_relaxation_time_1e18_per_ohm_m_s": {"300 K": [0.021, 0.21, 2.0, 14], "600 K": [0.017, 0.17, 1.6, 12], "900 K": [0.013, 0.13, 1.3, 9.8]}, "conductivity_over_relaxation_time_by_axis_1e18_per_ohm_m_s": {"best conducting": {"300 K": [0.043, 0.43, 4.1, 24], "600 K": [0.033, 0.33, 3.1, 19], "900 K": [0.024, 0.24, 2.3, 15]}, "second": {"300 K": [0.012, 0.12, 1.2, 11], "600 K": [0.012, 0.12, 1.1, 11], "900 K": [0.011, 0.11, 1.1, 10]}, "third": {"300 K": [0.0067, 0.068, 0.68, 6.1], "600 K": [0.0063, 0.063, 0.62, 5.2], "900 K": [0.0053, 0.053, 0.52, 4.2]}}, "fermi_level_below_the_valence_band_top_eV": {"300 K": [-0.11, -0.04, 0.03, 0.18], "600 K": [-0.27, -0.15, -0.02, 0.16], "900 K": [-0.46, -0.28, -0.09, 0.13]}, "conductivity_mass_in_electron_masses": {"300 K": [1.4, 1.4, 1.4, 2.1], "600 K": [1.7, 1.7, 1.7, 2.4], "900 K": [2.1, 2.1, 2.2, 2.9]}, "seebeck_mass_in_electron_masses": {"300 K": [1.7, 1.7, 1.7, 1.4], "600 K": [1.6, 1.6, 1.6, 1.3], "900 K": [1.5, 1.5, 1.5, 1.3]}, "highest_power_factor_over_relaxation_time_1e10_W_per_m_K2_s": {"300 K": 6.2, "600 K": 12, "900 K": 15}, "doping_at_that_power_factor_per_cm3": {"300 K": 1e+20, "600 K": 3e+20, "900 K": 4e+20}, "seebeck_coefficient_at_that_power_factor_microvolt_per_K": {"300 K": 150, "600 K": 172, "900 K": 184}, "gap_of_these_bands_eV": 4.27}, "structure": {"cell": {"a": 8.65, "b": 3.183, "c": 8.791, "beta": 108.04}, "sites": [["Y", "2e", 0.0567, 0.25, 0.1948], ["Sc", "2e", 0.1676, 0.25, 0.5907], ["Sc", "2e", 0.4519, 0.25, 0.3308], ["Sc", "2e", 0.677, 0.25, 0.0091], ["O", "2e", 0.1179, 0.25, 0.9559], ["O", "2e", 0.3975, 0.25, 0.5584], ["O", "2e", 0.465, 0.25, 0.102], ["O", "2e", 0.7219, 0.25, 0.7703], ["O", "2e", 0.7949, 0.25, 0.2573], ["O", "2e", 0.9243, 0.25, 0.5924]], "relaxed_in": "r²SCAN", "starting_structure": "a calculated one from the Alexandria database"}, "ground_state": {"method": "r²SCAN", "program": "dft", "energy_above_hull_meV_per_atom": 42, "magnetic_order": "none"}, "notes_on_the_results": {"notes": ["The bands are r²SCAN's, corrected by a fit to HSE06's own levels at 38 k-points. Near the edges the fit misses a point that is left out of it by about 2 meV, on average.", "The bands have a gap of 4.27 eV, against a gap of 3.19 eV in r²SCAN with spin–orbit coupling.", "Within 0.3 eV of their top, the valence bands have maxima at Γ (one valley).", "The sums count the calculated bands' states within 1.2 eV of the band edges, with BoltzTraP2's limit on the Fermi function's argument (fd._FD_XMAX) set to 60. For the second set, our script finds the mean squared velocity at each energy in bins of 0.005 meV, on up to eight randomly shifted k-meshes.", "BoltzTraP2 interpolated the bands from 414 k-points that symmetry leaves distinct, and misses further points near the edges by about 1 meV. The crystal's lattice planes lie up to 8.4 Å apart, so each k-point near a band edge was put on a line of 12 across the zone, at right angles to those planes. As a check, the sums were repeated with lines of half as many, and with a Fourier series that is smoother from one line to the next, each time with other random shifts. That changes the given tables of Seebeck coefficients and conductivities by 2% or less, with a coefficient's size taken as at least 86 μV/K and at most 500."]}, "run_times": {"this_property": ["r²SCAN+SOC single point with band energies, 9 runs (20 atoms, 48 k-points): from 15 s (bands at 5 k-points) to 2.1 min (bands at 73 k-points) on 16 vCPUs, summing to 8.5 min.", "Gaussian-process model of a hybrid's correction to the bands, 3 runs: 1 to 2 s each on 4 vCPUs (AMD EPYC), summing to 5 s.", "HSE06+SOC single point with band energies, 3 runs (20 atoms, 18 k-points, light settings): from 2.1 min (bands at 9 k-points) to 4.8 min (bands at 12 k-points) on 16 vCPUs (AMD EPYC), summing to 9.2 min.", "BoltzTraP2, band interpolation and Boltzmann transport, 3 runs (20 atoms, 11 bands): from 15 s (414 irreducible k-points) to 18 s (244 irreducible k-points) on 4 vCPUs (AMD EPYC), summing to 51 s.", "BoltzTraP2, band interpolation and search for valleys (20 atoms, 11 bands, 129 irreducible k-points): 4 s on 4 vCPUs (AMD EPYC).", "Together these used 4.8 vCPU-hours."]}}